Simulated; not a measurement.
{"material": "amorphous SiO₂/largely crystalline HfO₂ with an oxide layer of 75% Th and 25% B", "family": "dipole layers between amorphous silica and largely crystalline hafnia", "design": {"dopant": "B", "codopant": "Th", "share": 75}, "added_cations_1e14_per_cm2": {"B": 1.81, "Th": 5.44}, "method": "Learned potentials made this structure. NEP89 quenched the two films, and PET-MAD relaxed them, and then, with every mass set to 25 u, melted the middle of the stack at 5000 K, held it at 3200 K for 4.5 ps, cooled it to 1400 K in 9 ps and then to 100 K, and relaxed it. r²SCAN at 500 eV (PAW, Γ point, dipole correction) then relaxed it for up to 12 steps, towards 0.12 eV/Å. Atoms tagged 0 stayed where the potentials put them, and those tagged 2 moved as one body. The undoped stacks' and crystalline oxides' values were calculated beforehand in the DFT code, with the same PAW files. A threshold shift is the vacuum step of a blank, which is the same stack with a layer of HfO₂, less this stack's.", "check_against_measurements": "This method missed its check: for six elements, differences between mean shifts were 0.32 V off, where 0.25 was allowed and predicting no change gives 0.44. That supports a large change's direction, and not its size. The other quantities are unchecked. No measured shift was compared for B. No measured shift was compared for Th.", "limits": "There is no silicon channel, gate metal or fixed charge, and the layer was put at the interface by hand. The potentials have no explicit long-range electrostatics. PET-MAD's energies favour large dipoles more than r²SCAN's do, so it probably exaggerates differences between layers. The slab's free faces can set its gap. The melt's height is fixed by an assumed volume for each oxide, which the added thickness mostly repeats.", "note": "This is one small glass. Its step scatters from glass to glass by 0.6 to 1.2 V, depending on the layer, so only the mean of many is a prediction. A state's shares are as the DFT code divides it among the atoms, and another division would give other shares.", "zero_of_the_shifts": "The blank only adds HfO₂ to HfO₂, which should shift nothing, yet its vacuum step lies 0.26 ± 0.05 V from that of the stack with no layer, for an unknown cause. So the zero of these shifts is unsure by about that much, and those from the blank were mostly more negative than the measured ones.", "threshold_shift_of_all_cells_V": {"mean": -0.376, "standard_error": 0.064, "cells": 128, "mean_from_the_stack_with_no_layer": -0.111}, "r2SCAN": {"vacuum_step_hafnia_less_silica_eV": -0.123, "slab_gap_eV": 4.045, "highest_filled_state_shares": {"Si": 0.0, "O": 0.95, "Hf": 0.05, "Th": 0.0, "B": 0.0}, "lowest_empty_state_shares": {"Si": 0.08, "O": 0.53, "Hf": 0.01, "Th": 0.37, "B": 0.01}, "threshold_shift_V": -2.019, "largest_force_left_eV_per_angstrom": 0.06, "dopants": {"B": {"effective_coordination_number": 2.82, "oxygen_bond_angstrom": 1.368, "share_of_its_oxygens_on_Si": 0.67, "share_of_its_oxygens_on_Hf": 0.0}, "Th": {"effective_coordination_number": 5.63, "oxygen_bond_angstrom": 2.324, "share_of_its_oxygens_on_Si": 0.61, "share_of_its_oxygens_on_Hf": 0.26}}, "Si_O_Si_bridges": 39, "oxygens_on_one_Si": 18, "O_O_bonds": 0}, "structure_from_the_learned_potentials": {"cell_angstrom": [10.5, 10.5, 30.0], "elements": "Si Si O O O Si O Si Si O O Si O O Si O O O O O O Si O O Si Si Si Si O O O Si O O O O Si O Si O O O O O Si O O O Si O O Si O Si O O Si O O O Si O Si O O O O O Si O Si O Hf O Hf O O O O O O O O O Hf Hf Hf Hf O O O O O O O Hf Hf Hf O O O O O Hf Hf O O O O Hf O Hf O O O Hf O Hf Hf O Hf O O Hf O O O O Hf Hf Hf O Hf O O O O O Hf O Hf O O O Th O O O Th O O O Th B O Th O O O O O B O O Th Th O", "tags": "11010011101110000100101101000010011000100000001101111100010111110011101111111111112121212122211211222122222122221212212212121221212111212111122211111111111111111111111", "positions_angstrom": [[1.096, 7.046, 14.421], [5.702, 7.509, 9.741], [6.332, 1.3, 5.422], [8.013, 4.724, 11.933], [5.314, 8.679, 8.629], [4.929, 1.329, 6.276], [4.494, 1.55, 12.001], [7.842, 3.583, 10.759], [2.562, 9.387, 13.555], [9.841, 3.925, 7.149], [6.317, 2.996, 10.798], [6.054, 2.37, 15.79], [7.661, 2.61, 18.969], [1.359, 10.039, 5.668], [8.41, 9.022, 7.616], [3.289, 8.158, 5.849], [5.456, 6.79, 6.645], [8.815, 2.316, 11.241], [3.045, 9.826, 7.861], [9.927, 9.384, 7.187], [4.43, 6.594, 10.247], [8.284, 3.799, 7.61], [2.42, 2.118, 10.689], [9.24, 1.387, 13.708], [10.483, 0.13, 6.314], [8.478, 1.109, 12.281], [7.74, 1.018, 6.196], [6.879, 6.454, 7.34], [4.402, 2.863, 6.356], [0.426, 1.409, 7.184], [2.576, 10.25, 12.168], [3.821, 6.833, 6.628], [3.861, 0.31, 5.585], [6.923, 1.281, 12.718], [2.133, 2.811, 14.329], [8.003, 7.577, 7.011], [0.567, 2.962, 7.575], [3.082, 6.84, 8.106], [1.463, 3.436, 10.461], [7.867, 2.301, 7.183], [8.279, 9.181, 9.208], [9.19, 0.723, 5.442], [6.716, 6.516, 8.959], [3.444, 5.372, 6.001], [4.472, 10.071, 8.635], [1.948, 3.514, 7.001], [0.701, 4.836, 18.978], [3.944, 10.484, 10.076], [2.856, 9.693, 6.231], [7.45, 6.951, 13.542], [0.723, 3.658, 11.87], [3.381, 5.737, 9.302], [6.517, 8.313, 10.913], [0.665, 2.594, 17.129], [8.104, 3.951, 9.202], [0.556, 2.949, 9.193], [3.469, 4.04, 6.951], [8.608, 10.169, 15.224], [7.447, 10.14, 6.978], [3.911, 9.37, 14.479], [5.99, 1.546, 11.424], [4.897, 2.758, 14.674], [7.084, 5.444, 13.153], [7.407, 4.558, 14.565], [3.98, 4.497, 8.456], [5.157, 0.792, 7.809], [2.271, 4.91, 10.211], [6.492, 0.388, 10.365], [3.245, 0.847, 11.22], [7.414, 4.981, 6.915], [7.486, 9.588, 10.542], [8.596, 10.112, 11.644], [7.648, 6.453, 20.478], [5.903, 5.338, 20.676], [7.672, 1.224, 20.431], [7.61, 7.809, 19.067], [2.344, 0.165, 20.642], [2.25, 2.975, 17.301], [0.098, 2.343, 18.644], [10.109, 7.635, 14.707], [9.427, 5.373, 20.738], [9.431, 0.099, 20.713], [2.415, 9.592, 24.57], [2.512, 5.4, 20.649], [2.413, 2.908, 23.044], [2.634, 3.94, 19.172], [5.912, 8.157, 23.05], [9.338, 9.04, 19.277], [4.163, 6.754, 22.564], [5.975, 0.128, 20.683], [9.415, 9.588, 24.574], [7.663, 9.276, 22.757], [2.412, 1.532, 24.516], [5.806, 7.922, 20.83], [7.709, 10.309, 18.894], [4.165, 0.243, 24.141], [2.42, 9.186, 19.24], [9.33, 3.938, 19.321], [2.414, 6.782, 24.519], [0.664, 9.275, 22.754], [0.666, 6.755, 22.563], [10.273, 3.624, 16.264], [0.663, 4.026, 22.751], [5.913, 2.909, 23.044], [7.664, 0.241, 24.142], [2.411, 4.34, 24.571], [7.662, 6.756, 22.563], [2.499, 7.918, 20.89], [4.162, 1.504, 22.56], [7.664, 5.492, 24.143], [0.666, 1.504, 22.558], [9.414, 2.908, 23.044], [9.44, 7.854, 20.912], [5.915, 4.337, 24.573], [1.951, 7.894, 13.274], [4.163, 5.492, 24.145], [7.665, 1.504, 22.56], [6.004, 9.183, 19.108], [0.664, 5.491, 24.142], [9.414, 6.779, 24.517], [0.593, 1.206, 20.401], [4.164, 4.026, 22.756], [4.037, 7.758, 18.716], [9.414, 8.158, 23.048], [7.699, 5.087, 18.894], [4.167, 9.278, 22.753], [9.414, 1.528, 24.513], [9.223, 8.485, 17.249], [2.415, 8.158, 23.047], [4.223, 1.209, 20.452], [0.664, 0.243, 24.14], [5.23, 1.297, 16.647], [4.202, 6.536, 20.394], [0.591, 10.239, 18.781], [5.913, 9.586, 24.578], [3.973, 5.774, 15.157], [9.414, 4.338, 24.571], [2.282, 2.672, 20.742], [5.98, 3.883, 19.221], [9.458, 2.661, 20.908], [0.725, 6.426, 20.423], [5.915, 1.526, 24.511], [7.664, 4.026, 22.754], [5.911, 6.777, 24.519], [7.815, 7.976, 15.563], [6.381, 3.79, 16.604], [1.58, 10.278, 14.481], [4.212, 10.254, 19.031], [3.187, 1.153, 15.797], [6.004, 8.76, 16.92], [0.761, 7.779, 18.944], [0.744, 1.217, 16.303], [3.689, 4.444, 13.622], [6.818, 4.871, 15.814], [5.958, 2.664, 20.913], [0.491, 9.395, 16.333], [1.836, 7.444, 15.825], [4.295, 2.606, 19.017], [7.509, 1.818, 15.314], [5.55, 5.157, 12.752], [6.65, 6.13, 16.237], [8.395, 0.916, 14.841], [1.219, 5.48, 14.016], [4.257, 5.11, 18.77], [4.11, 7.706, 16.352], [0.086, 3.531, 14.009], [2.683, 9.612, 17.078]]}, "structure_after_r2SCAN": {"cell_angstrom": [10.5, 10.5, 30.0], "elements": "Si Si O O O Si O Si Si O O Si O O Si O O O O O O Si O O Si Si Si Si O O O Si O O O O Si O Si O O O O O Si O O O Si O O Si O Si O O Si O O O Si O Si O O O O O Si O Si O Hf O Hf O O O O O O O O O Hf Hf Hf Hf O O O O O O O Hf Hf Hf O O O O O Hf Hf O O O O Hf O Hf O O O Hf O Hf Hf O Hf O O Hf O O O O Hf Hf Hf O Hf O O O O O Hf O Hf O O O Th O O O Th O O O Th B O Th O O O O O B O O Th Th O", "tags": "11010011101110000100101101000010011000100000001101111100010111110011101111111111112121212122211211222122222122221212212212121221212111212111122211111111111111111111111", "positions_angstrom": [[1.169, 7.117, 14.318], [5.708, 7.511, 9.746], [6.332, 1.3, 5.422], [8.13, 4.69, 11.883], [5.314, 8.679, 8.629], [4.929, 1.329, 6.276], [4.537, 1.526, 12.02], [7.88, 3.544, 10.745], [2.607, 9.456, 13.456], [9.841, 3.925, 7.149], [6.35, 2.977, 10.818], [6.196, 2.408, 15.701], [7.786, 2.751, 18.834], [1.359, 10.039, 5.668], [8.41, 9.022, 7.616], [3.289, 8.158, 5.849], [5.456, 6.79, 6.645], [8.833, 2.242, 11.14], [3.045, 9.826, 7.861], [9.927, 9.384, 7.187], [4.433, 6.594, 10.238], [8.284, 3.799, 7.61], [2.529, 2.234, 10.647], [9.352, 1.425, 13.619], [10.483, 0.13, 6.314], [8.545, 1.085, 12.238], [7.74, 1.018, 6.196], [6.879, 6.454, 7.34], [4.402, 2.863, 6.356], [0.426, 1.409, 7.184], [2.515, 10.341, 12.081], [3.821, 6.833, 6.628], [3.861, 0.31, 5.585], [6.998, 1.26, 12.723], [2.261, 2.896, 14.238], [8.003, 7.577, 7.011], [0.567, 2.962, 7.575], [3.082, 6.84, 8.106], [1.469, 3.469, 10.443], [7.867, 2.301, 7.183], [8.279, 9.181, 9.208], [9.19, 0.723, 5.442], [6.716, 6.516, 8.959], [3.444, 5.372, 6.001], [4.472, 10.071, 8.635], [1.948, 3.514, 7.001], [0.835, 4.967, 18.844], [3.959, 10.529, 10.057], [2.856, 9.693, 6.231], [7.59, 6.956, 13.446], [0.685, 3.649, 11.819], [3.381, 5.745, 9.299], [6.521, 8.299, 10.92], [0.755, 2.694, 17.038], [8.104, 3.951, 9.202], [0.556, 2.949, 9.193], [3.469, 4.04, 6.951], [8.762, 10.224, 15.15], [7.447, 10.14, 6.978], [3.998, 9.406, 14.301], [6.034, 1.527, 11.452], [5.051, 2.829, 14.588], [7.215, 5.45, 13.085], [7.583, 4.558, 14.475], [3.98, 4.497, 8.456], [5.157, 0.792, 7.809], [2.241, 4.954, 10.18], [6.512, 0.366, 10.385], [3.274, 0.917, 11.189], [7.414, 4.981, 6.915], [7.5, 9.567, 10.559], [8.626, 10.064, 11.651], [7.764, 6.581, 20.346], [6.017, 5.473, 20.541], [7.787, 1.366, 20.29], [7.711, 7.958, 18.961], [2.454, 0.295, 20.522], [2.348, 3.039, 17.195], [0.197, 2.45, 18.541], [10.183, 7.686, 14.614], [9.552, 5.51, 20.596], [9.538, 0.226, 20.587], [2.537, 9.728, 24.428], [2.64, 5.527, 20.515], [2.534, 3.044, 22.902], [2.766, 4.081, 19.042], [6.034, 8.293, 22.908], [9.433, 9.176, 19.166], [4.285, 6.89, 22.422], [6.088, 0.267, 20.531], [9.536, 9.725, 24.433], [7.784, 9.412, 22.615], [2.534, 1.668, 24.375], [5.906, 8.064, 20.694], [7.823, 10.451, 18.747], [4.287, 0.379, 24.0], [2.533, 9.329, 19.129], [9.451, 4.084, 19.187], [2.535, 6.919, 24.378], [0.785, 9.412, 22.612], [0.788, 6.891, 22.421], [10.372, 3.785, 16.229], [0.785, 4.162, 22.61], [6.035, 3.045, 22.903], [7.786, 0.378, 24.001], [2.532, 4.477, 24.429], [7.783, 6.892, 22.422], [2.61, 8.049, 20.754], [4.284, 1.641, 22.419], [7.785, 5.628, 24.001], [0.787, 1.64, 22.417], [9.535, 3.044, 22.902], [9.572, 7.981, 20.772], [6.036, 4.473, 24.432], [1.969, 7.982, 13.147], [4.284, 5.628, 24.003], [7.786, 1.64, 22.418], [6.109, 9.331, 18.976], [0.786, 5.628, 24.0], [9.535, 6.915, 24.375], [0.701, 1.329, 20.287], [4.285, 4.162, 22.614], [4.144, 7.909, 18.596], [9.535, 8.294, 22.906], [7.819, 5.231, 18.764], [4.288, 9.415, 22.611], [9.535, 1.664, 24.371], [9.316, 8.556, 17.142], [2.536, 8.295, 22.905], [4.332, 1.355, 20.311], [0.786, 0.379, 23.998], [5.376, 1.314, 16.527], [4.324, 6.672, 20.264], [0.697, 10.371, 18.65], [6.034, 9.722, 24.437], [4.128, 5.863, 15.107], [9.536, 4.475, 24.43], [2.416, 2.8, 20.596], [6.102, 4.024, 19.084], [9.576, 2.799, 20.771], [0.851, 6.56, 20.28], [6.036, 1.662, 24.37], [7.786, 4.162, 22.612], [6.032, 6.914, 24.378], [7.918, 8.029, 15.481], [6.522, 3.826, 16.514], [1.673, 10.351, 14.425], [4.313, 10.41, 18.891], [3.295, 1.232, 15.715], [6.103, 8.813, 16.772], [0.894, 7.911, 18.794], [0.769, 1.357, 16.143], [3.802, 4.52, 13.587], [6.995, 4.886, 15.725], [6.077, 2.798, 20.768], [0.567, 9.493, 16.259], [1.931, 7.532, 15.704], [4.42, 2.75, 18.867], [7.675, 1.877, 15.258], [5.685, 5.191, 12.676], [6.854, 6.144, 16.137], [8.539, 0.967, 14.775], [1.322, 5.549, 13.922], [4.376, 5.262, 18.617], [4.178, 7.79, 16.264], [0.173, 3.586, 13.998], [2.784, 9.744, 16.942]]}, "run_times": ["melt and quench of 2 cells with the learned potential PET-MAD, 64 runs (167 atoms): 2,367 to 5,486 s each on 4 vCPUs (AMD EPYC, Intel Xeon).", "r²SCAN relaxation, 128 runs (167 atoms): 151 to 1,305 s each on 16 vCPUs (AMD EPYC, Intel Xeon).", "HSE06 single point, 4 runs (167 atoms): 779 to 1,494 s each on 16 vCPUs (AMD EPYC, Intel Xeon)."]}